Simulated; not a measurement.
{"formula": "CoSi2", "space_group": "Fm-3m", "property": "relaxed structure and ground state", "method": {"name": "rev-vdW-DF2", "program": "VASP 6.6.1", "in_general": "The crystal is relaxed with density functional theory in VASP, a plane-wave PAW code, using rev-vdW-DF2, a nonlocal van der Waals functional, with spin. DFT starts from a learned potential's guess (PET-MAD or PET-OMat) where that lies near the starting structure, and from the starting structure too where the guess goes far. A few collinear magnetic orders are tried wherever a moment survives, and the relaxation keeps the starting symmetry unless such an order lowers it. All this is at 0 K, for perfectly ordered crystals, without zero-point energy, spin–orbit coupling or a Hubbard U. VASP gives the energies, forces and stresses, and our own optimiser moves the atoms and the cell, with the stress corrected for the finite cutoff."}, "values": {"volume_Å3_per_atom": 12.74, "density_g_per_cm3": 5.0, "formation_energy_eV_per_atom": -0.46, "band_gap_eV": 0.0, "magnetic_order": "none"}, "structure": {"cell": {"a": 5.347}, "sites": [["Co", "4a", 0, 0, 0], ["Si", "8c", 0.25, 0.25, 0.25]], "relaxed_in": "rev-vdW-DF2", "starting_structure": "a measured one from the Crystallography Open Database", "before_relaxation": {"space_group": "Fm-3m", "cell": {"a": 5.365}, "sites": [["Co", "4a", 0, 0, 0], ["Si", "8c", 0.25, 0.25, 0.25]]}}, "measured": ["Measured at an unlisted temperature: a = 5.365 Å (Comptes Rendus Hebdomadaires des Seances de l'Academie des Sciences 231, 626, 1950; COD 1008148). The relaxed volume is 1.0% smaller."], "notes_on_the_results": {"notes": ["Relaxed CoSi₂: space group Fm-3m, 3 atoms in the primitive cell, 12.74 Å³ per atom, 5.00 g/cm³", "Neighbours: Co has 8 Si at 2.32 Å [cube]. Si has 4 Co at 2.32 Å and 6 Si at 2.67 Å. The shortest Co–Co distance is 3.78 Å.", "Formation energy: −0.460 eV per atom, from ferromagnetic hcp Co (space group P6_3/mmc) and Si (space group Fd-3m).", "Magnetism: no moments. No lower state came from starting with parallel spins.", "Band gap (rev-vdW-DF2): none, so it is a metal. The density of states at the Fermi level, averaged over about 0.1 eV, is 0.34 per eV per atom."]}, "run_times": {"this_calculation": ["VASP, rev-vdW-DF2 single point, 4 runs (3 atoms, light settings): from 13 s (9×9×9 k-mesh) to 21 s (9×9×9 k-mesh, spin-polarised) on 16 vCPUs (AMD EPYC), summing to 72 s.", "The learned potential PET-OMat, finite-difference Hessian to precondition DFT's relaxation, 2 runs (3 atoms): 9 to 11 s each on 4 vCPUs (AMD EPYC).", "VASP, rev-vdW-DF2 relaxation, 2 runs (3 atoms, 3 steps): 42 s (8×8×8 k-mesh) and 82 s (14×14×14 k-mesh) on 16 vCPUs.", "VASP, rev-vdW-DF2 single point with band energies (3 atoms, 11×11×11 k-mesh, bands at 108 k-points): 41 s on 16 vCPUs (AMD EPYC).", "Together these used 65 vCPU-minutes."]}}